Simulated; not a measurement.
{"material": "amorphous SiO₂/largely crystalline HfO₂ with an oxide layer of 50% B and 50% Lu", "family": "dipole layers between amorphous silica and largely crystalline hafnia", "design": {"dopant": "B", "codopant": "Lu", "share": 50}, "added_cations_1e14_per_cm2": {"B": 3.63, "Lu": 3.63}, "method": "Learned potentials made this structure. NEP89 quenched the two films, and PET-MAD relaxed them, and then, with every mass set to 25 u, melted the middle of the stack at 5000 K, held it at 3200 K for 4.5 ps, cooled it to 1400 K in 9 ps and then to 100 K, and relaxed it. r²SCAN at 500 eV (PAW, Γ point, dipole correction) then relaxed it for up to 12 steps, towards 0.12 eV/Å. Atoms tagged 0 stayed where the potentials put them, and those tagged 2 moved as one body. The undoped stacks' and crystalline oxides' values were calculated beforehand in the DFT code, with the same PAW files. A threshold shift is the vacuum step of a blank, which is the same stack with a layer of HfO₂, less this stack's.", "check_against_measurements": "This method missed its check: for six elements, differences between mean shifts were 0.32 V off, where 0.25 was allowed and predicting no change gives 0.44. That supports a large change's direction, and not its size. The other quantities are unchecked. No measured shift was compared for B. No measured shift was compared for Lu.", "limits": "There is no silicon channel, gate metal or fixed charge, and the layer was put at the interface by hand. The potentials have no explicit long-range electrostatics. PET-MAD's energies favour large dipoles more than r²SCAN's do, so it probably exaggerates differences between layers. The slab's free faces can set its gap. The melt's height is fixed by an assumed volume for each oxide, which the added thickness mostly repeats.", "note": "This is one small glass. Its step scatters from glass to glass by 0.6 to 1.2 V, depending on the layer, so only the mean of many is a prediction. A state's shares are as the DFT code divides it among the atoms, and another division would give other shares.", "zero_of_the_shifts": "The blank only adds HfO₂ to HfO₂, which should shift nothing, yet its vacuum step lies 0.26 ± 0.05 V from that of the stack with no layer, for an unknown cause. So the zero of these shifts is unsure by about that much, and those from the blank were mostly more negative than the measured ones. This layer's mean shift is negative from the blank and positive from the stack with no layer, so the calculation doesn't show which way it moves a threshold.", "threshold_shift_of_all_cells_V": {"mean": -0.141, "standard_error": 0.079, "cells": 125, "mean_from_the_stack_with_no_layer": 0.133}, "r2SCAN": {"vacuum_step_hafnia_less_silica_eV": -1.992, "slab_gap_eV": 4.212, "highest_filled_state_shares": {"O": 0.89, "Si": 0.03, "Hf": 0.0, "Lu": 0.08, "B": 0.0}, "lowest_empty_state_shares": {"O": 0.39, "Si": 0.0, "Hf": 0.61, "Lu": 0.0, "B": 0.0}, "threshold_shift_V": 0.994, "largest_force_left_eV_per_angstrom": 0.048, "dopants": {"B": {"effective_coordination_number": 2.97, "oxygen_bond_angstrom": 1.376, "share_of_its_oxygens_on_Si": 0.5, "share_of_its_oxygens_on_Hf": 0.33}, "Lu": {"effective_coordination_number": 5.1, "oxygen_bond_angstrom": 2.18, "share_of_its_oxygens_on_Si": 0.38, "share_of_its_oxygens_on_Hf": 0.5}}, "Si_O_Si_bridges": 41, "oxygens_on_one_Si": 14, "O_O_bonds": 0}, "structure_from_the_learned_potentials": {"cell_angstrom": [10.5, 10.5, 29.0], "elements": "O O Si Si Si Si O Si O O O Si O O O O O O O O Si Si Si Si O O O O O O O Si O O O O O O Si O Si O O O Si Si Si Si O O Si Si Si O O O Si O O O O O O Si Si Si O O O O O O Hf O O O Hf O Hf O O Hf Hf O Hf O O O O Hf O Hf Hf O O O O O O O O O O O O O O O O Hf O O Hf Hf O Hf O O O O Hf Hf Hf O Hf Hf Hf Hf O O O O O O Hf O O O O Hf Hf O O Hf Lu O B O O Lu B O O O O O O Lu O O O B Lu B", "tags": "01000011111001110101001001000010001001101101101111101111101100010011000011211122222122212221112211222121211111121222211212121221121122211211212111111111111111111111", "positions_angstrom": [[1.488, 1.186, 6.994], [3.349, 1.33, 9.906], [5.208, 3.607, 6.338], [2.001, 6.512, 8.559], [0.108, 1.765, 7.689], [2.524, 10.424, 6.768], [8.278, 5.622, 11.466], [9.228, 2.374, 12.873], [2.371, 3.37, 10.894], [5.565, 0.517, 12.406], [8.283, 2.563, 14.132], [10.142, 4.735, 7.989], [2.964, 9.984, 8.287], [8.968, 7.794, 10.194], [4.759, 9.634, 10.25], [0.505, 9.648, 14.928], [0.076, 7.246, 5.195], [8.079, 8.414, 16.277], [6.92, 10.474, 6.207], [5.48, 8.355, 12.346], [5.449, 0.636, 6.541], [6.545, 5.991, 6.48], [3.586, 4.42, 11.329], [3.738, 6.014, 6.203], [5.057, 3.62, 7.955], [6.766, 4.0, 9.986], [7.717, 6.801, 5.724], [5.443, 2.107, 5.862], [2.614, 6.814, 5.371], [1.752, 9.341, 5.837], [2.209, 7.216, 9.995], [5.653, 4.68, 9.018], [9.348, 0.839, 7.18], [1.266, 7.563, 7.563], [9.027, 7.842, 12.848], [9.539, 5.99, 7.168], [3.376, 6.123, 7.788], [1.927, 8.081, 12.632], [1.098, 2.883, 14.568], [9.103, 8.836, 6.31], [5.787, 9.698, 11.466], [9.48, 0.728, 12.517], [10.342, 3.314, 7.208], [8.716, 3.023, 11.478], [5.644, 0.477, 14.032], [9.23, 7.217, 6.124], [1.885, 1.93, 10.326], [5.136, 8.26, 13.904], [4.406, 5.0, 10.023], [9.195, 4.426, 9.26], [8.249, 4.277, 10.555], [4.172, 0.146, 9.166], [1.8, 6.871, 11.543], [5.478, 1.828, 14.886], [7.165, 5.821, 17.987], [0.266, 6.362, 11.51], [9.249, 6.921, 11.56], [7.96, 9.428, 8.404], [0.678, 1.984, 9.207], [7.299, 9.702, 10.954], [6.523, 4.466, 5.912], [3.907, 4.44, 5.775], [3.986, 0.092, 6.021], [8.5, 9.31, 9.94], [1.427, 7.761, 5.946], [8.323, 10.082, 6.978], [4.614, 3.916, 12.44], [2.774, 5.672, 12.007], [5.176, 6.732, 6.013], [1.083, 5.178, 8.599], [6.45, 5.825, 8.131], [5.37, 0.556, 8.16], [7.575, 1.841, 19.492], [5.84, 2.95, 19.798], [7.487, 4.2, 21.983], [3.926, 7.281, 14.388], [5.758, 9.744, 18.397], [7.156, 8.616, 19.177], [7.488, 7.98, 23.362], [0.492, 6.734, 21.78], [3.987, 4.205, 21.992], [5.738, 5.316, 22.266], [3.986, 7.983, 23.368], [5.319, 5.017, 16.024], [5.738, 0.072, 22.274], [0.488, 4.204, 21.992], [9.237, 1.435, 23.755], [9.4, 2.604, 19.293], [2.236, 1.439, 23.762], [3.987, 2.735, 23.386], [5.738, 1.437, 23.752], [2.435, 9.506, 18.363], [7.677, 6.732, 19.591], [2.36, 0.271, 20.118], [2.238, 9.132, 23.799], [2.237, 3.884, 23.805], [2.624, 5.25, 16.119], [5.708, 8.154, 16.789], [9.234, 3.88, 23.804], [0.49, 9.458, 21.982], [3.98, 1.486, 21.799], [5.685, 0.399, 20.067], [2.236, 6.689, 23.746], [2.711, 8.344, 16.571], [7.486, 1.482, 21.797], [9.206, 5.498, 20.219], [4.082, 3.191, 17.995], [5.683, 5.801, 20.11], [3.985, 5.786, 18.161], [5.867, 4.329, 18.18], [7.334, 0.481, 17.882], [3.975, 6.734, 21.782], [4.253, 6.629, 16.352], [0.489, 7.982, 23.367], [5.74, 9.128, 23.794], [2.238, 0.078, 22.28], [7.488, 9.454, 21.976], [4.275, 8.567, 19.042], [0.213, 2.928, 13.222], [3.986, 9.459, 21.982], [1.909, 8.19, 14.627], [0.487, 2.735, 23.387], [4.013, 1.769, 19.545], [9.239, 6.685, 23.734], [0.399, 1.387, 19.671], [9.237, 5.315, 22.266], [2.237, 5.322, 22.271], [3.829, 6.861, 19.827], [1.932, 7.867, 19.435], [5.74, 3.881, 23.805], [9.329, 0.325, 16.018], [0.802, 1.51, 15.425], [5.736, 6.688, 23.733], [0.489, 1.487, 21.8], [7.487, 2.733, 23.383], [2.327, 5.379, 20.104], [9.153, 0.208, 20.086], [9.236, 9.125, 23.792], [9.52, 7.693, 18.921], [0.385, 6.464, 19.583], [9.239, 0.072, 22.275], [3.987, 0.4, 18.014], [7.486, 6.728, 21.778], [2.38, 4.368, 18.246], [8.766, 9.216, 14.319], [1.978, 2.691, 19.293], [10.295, 0.478, 11.388], [0.626, 4.191, 15.453], [4.617, 9.732, 14.427], [7.596, 1.748, 15.899], [1.358, 5.339, 15.541], [7.101, 10.476, 14.522], [7.193, 2.986, 17.614], [6.529, 7.756, 14.63], [2.652, 2.934, 14.345], [9.768, 10.286, 10.323], [0.616, 10.431, 18.17], [4.511, 3.665, 14.449], [0.973, 6.541, 15.006], [1.083, 0.961, 11.399], [0.69, 5.323, 18.029], [6.823, 8.073, 15.97], [9.032, 9.554, 18.108], [0.093, 0.375, 15.506]]}, "structure_after_r2SCAN": {"cell_angstrom": [10.5, 10.5, 29.0], "elements": "O O Si Si Si Si O Si O O O Si O O O O O O O O Si Si Si Si O O O O O O O Si O O O O O O Si O Si O O O Si Si Si Si O O Si Si Si O O O Si O O O O O O Si Si Si O O O O O O Hf O O O Hf O Hf O O Hf Hf O Hf O O O O Hf O Hf Hf O O O O O O O O O O O O O O O O Hf O O Hf Hf O Hf O O O O Hf Hf Hf O Hf Hf Hf Hf O O O O O O Hf O O O O Hf Hf O O Hf Lu O B O O Lu B O O O O O O Lu O O O B Lu B", "tags": "01000011111001110101001001000010001001101101101111101111101100010011000011211122222122212221112211222121211111121222211212121221121122211211212111111111111111111111", "positions_angstrom": [[1.488, 1.186, 6.994], [3.362, 1.312, 9.931], [5.208, 3.607, 6.338], [2.001, 6.512, 8.559], [0.108, 1.765, 7.689], [2.524, 10.424, 6.768], [8.324, 5.5, 11.485], [9.204, 2.232, 12.781], [2.324, 3.337, 10.859], [5.555, 0.36, 12.356], [8.269, 2.381, 14.054], [10.142, 4.735, 7.989], [2.964, 9.984, 8.287], [8.952, 7.659, 10.11], [4.764, 9.571, 10.183], [0.579, 9.612, 14.857], [0.076, 7.246, 5.195], [8.108, 8.204, 16.119], [6.92, 10.474, 6.207], [5.46, 8.189, 12.222], [5.449, 0.636, 6.541], [6.545, 5.991, 6.48], [3.568, 4.347, 11.284], [3.738, 6.014, 6.203], [5.057, 3.62, 7.955], [6.757, 3.971, 9.97], [7.717, 6.801, 5.724], [5.443, 2.107, 5.862], [2.614, 6.814, 5.371], [1.752, 9.341, 5.837], [2.251, 7.197, 9.989], [5.653, 4.68, 9.018], [9.348, 0.839, 7.18], [1.266, 7.563, 7.563], [9.063, 7.768, 12.743], [9.539, 5.99, 7.168], [3.376, 6.123, 7.788], [1.976, 8.027, 12.577], [1.047, 2.788, 14.454], [9.103, 8.836, 6.31], [5.792, 9.559, 11.393], [9.49, 0.587, 12.464], [10.342, 3.314, 7.208], [8.672, 2.876, 11.394], [5.62, 0.271, 13.972], [9.23, 7.217, 6.124], [1.873, 1.877, 10.317], [5.136, 8.044, 13.778], [4.4, 4.985, 10.016], [9.196, 4.395, 9.25], [8.248, 4.19, 10.53], [4.172, 0.146, 9.166], [1.833, 6.803, 11.513], [5.441, 1.614, 14.835], [7.109, 5.575, 17.835], [0.304, 6.29, 11.451], [9.278, 6.812, 11.484], [7.96, 9.428, 8.404], [0.654, 1.947, 9.216], [7.32, 9.573, 10.937], [6.523, 4.466, 5.912], [3.907, 4.44, 5.775], [3.986, 0.092, 6.021], [8.518, 9.199, 9.911], [1.427, 7.761, 5.946], [8.323, 10.082, 6.978], [4.595, 3.766, 12.358], [2.788, 5.598, 11.996], [5.176, 6.732, 6.013], [1.083, 5.178, 8.599], [6.45, 5.825, 8.131], [5.37, 0.556, 8.16], [7.527, 1.546, 19.378], [5.781, 2.65, 19.693], [7.453, 3.879, 21.83], [3.936, 7.071, 14.288], [5.742, 9.458, 18.252], [7.147, 8.343, 19.037], [7.454, 7.66, 23.209], [0.458, 6.413, 21.628], [3.953, 3.884, 21.84], [5.704, 4.995, 22.114], [3.952, 7.663, 23.215], [5.313, 4.784, 15.911], [5.704, -0.249, 22.122], [0.454, 3.884, 21.84], [9.203, 1.114, 23.602], [9.362, 2.305, 19.211], [2.202, 1.119, 23.61], [3.953, 2.415, 23.233], [5.704, 1.116, 23.6], [2.421, 9.221, 18.254], [7.656, 6.456, 19.435], [2.326, -0.028, 19.99], [2.204, 8.811, 23.646], [2.203, 3.563, 23.653], [2.603, 5.097, 15.979], [5.737, 7.932, 16.637], [9.2, 3.559, 23.651], [0.456, 9.138, 21.83], [3.946, 1.166, 21.647], [5.667, 0.098, 19.933], [2.202, 6.368, 23.593], [2.762, 8.14, 16.482], [7.452, 1.161, 21.644], [9.171, 5.201, 20.067], [4.059, 2.919, 17.857], [5.656, 5.471, 19.961], [3.954, 5.509, 18.02], [5.82, 4.078, 18.1], [7.294, 0.218, 17.741], [3.941, 6.414, 21.629], [4.274, 6.402, 16.233], [0.455, 7.661, 23.214], [5.706, 8.807, 23.641], [2.204, -0.243, 22.127], [7.454, 9.134, 21.823], [4.272, 8.273, 18.929], [0.184, 2.805, 13.096], [3.952, 9.138, 21.83], [1.964, 8.13, 14.555], [0.453, 2.414, 23.234], [3.977, 1.485, 19.402], [9.205, 6.364, 23.582], [0.368, 1.088, 19.524], [9.203, 4.995, 22.114], [2.203, 5.001, 22.118], [3.779, 6.566, 19.68], [1.912, 7.558, 19.297], [5.706, 3.561, 23.652], [9.32, 0.156, 15.955], [0.682, 1.496, 15.406], [5.702, 6.367, 23.58], [0.455, 1.166, 21.647], [7.453, 2.412, 23.23], [2.292, 5.059, 19.95], [9.133, -0.106, 19.935], [9.202, 8.804, 23.64], [9.495, 7.391, 18.749], [0.344, 6.155, 19.424], [9.205, -0.249, 22.123], [3.965, 0.119, 17.893], [7.452, 6.407, 21.626], [2.344, 4.083, 18.075], [8.826, 9.129, 14.204], [1.944, 2.386, 19.12], [10.328, 0.344, 11.342], [0.588, 4.148, 15.242], [4.6, 9.51, 14.333], [7.571, 1.56, 15.822], [1.348, 5.266, 15.393], [7.077, 10.282, 14.463], [7.179, 2.748, 17.561], [6.539, 7.548, 14.477], [2.605, 2.736, 14.248], [9.816, 10.13, 10.295], [0.604, 10.136, 18.026], [4.478, 3.455, 14.36], [0.993, 6.502, 14.92], [1.106, 0.847, 11.361], [0.65, 5.02, 17.878], [6.851, 7.856, 15.807], [9.01, 9.274, 17.954], [0.088, 0.29, 15.456]]}, "run_times": ["melt and quench of 2 cells with the learned potential PET-MAD, 64 runs (164 atoms): 3,859 to 5,714 s each on 4 vCPUs (AMD EPYC, Intel Xeon).", "r²SCAN relaxation, 127 runs (164 atoms): 118 to 786 s each on 16 vCPUs (AMD EPYC, Intel Xeon).", "HSE06 single point, 4 runs (164 atoms): 453 to 815 s each on 16 vCPUs (AMD EPYC, Intel Xeon)."]}